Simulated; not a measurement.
{"stack_from_the_bottom_up": "NiSi(010) | 4 atomic planes of Ti(0001) | W(110)", "subject": "The electrical resistance and the adhesion of a thin crystalline layer between two conductors, as at the floor of a via in a chip's wiring.", "series": ["NiSi(010) | 4 atomic planes of Ti(0001) | another conductor (what changes is that conductor, and with it the match of the lattices)", "W(110) | 4 atomic planes of Ti(0001) | another conductor (what changes is that conductor, and with it the match of the lattices)", "Liners between NiSi(010) and W(110) (what changes is the liner, which is one sheet, a film of about 1 nm, or a few such films)"], "method": {"structure": "Plane-wave PAW r²SCAN in our DFT code, at 0 K, with a smooth cutoff centred on 480 eV and no spin–orbit coupling. The slab has 201 atoms and 89 Å², with vacuum beyond it and a dipole correction. Its crystals share one plane lattice, at which each bulk was relaxed along the normal. Each lead's outer planes keep that bulk's spacing, and the upper ones move as one block. The rest was relaxed with 10 k-points in the plane and 0.2 eV of Gaussian smearing, without spin.", "search": "The learned potentials PET-MAD-XS and PET-MAD proposed forms, in 360 relaxations and short anneals. Those varied each crystal's translation and twin, and the number of each lead's atoms at its face (by whole formula units), which come from or go to its bulk. 2 of 2 independent searches ended within 0.01 J/m² of PET-MAD's lowest. r²SCAN relaxed 6 forms, and a further search followed. It held a compound lead's face at a fixed, higher count of atoms, in 5 separate runs on the same potentials, with 540 relaxations and anneals in all. Added atoms could reach further out by their own volume, but forms whose first layers mixed were set aside. Searches like the first, with that room, went on from its lowest forms for 360 more. r²SCAN relaxed 13 new forms, and the lowest of all that kept both leads' crystals whole is given. The faces, their terminations and orientation, and the repeat were chosen, and not searched. The interfaces were kept sharp, so mixing and reaction weren't tried.", "resistance": "Landauer transmission at zero bias between two semi-infinite perfect crystals, from plane-wave PAW DFT in our DFT code, in r²SCAN, PBEsol and LDA, all on one structure. The junction's potential comes from a slab of 338 atoms, with about 15 Å or more of each crystal, k-points that span 38 Å or more, a Gaussian smearing of 0.1 eV and no search for lower electronic states. Each crystal's potential comes from a bulk run of its own. The plane waves fade out smoothly around 480 eV in r²SCAN, 360 eV in PBEsol and 480 eV in LDA. The conductance per area, G, is averaged over the electrons' energies at 300 K, with the atoms at rest, and is summed over 58 inequivalent k-points in r²SCAN, on a fixed mesh of 14×8. With G₁ and G₂ the perfect crystals' ballistic conductances, the specific resistance is 1/G − (1/G₁ + 1/G₂)/2, a formula that takes the arriving electrons' directions to be randomised. G is both spins' sum, as if they mixed freely in the crystals. 1 fΩ m² is 10⁻¹⁵ Ω m².", "adhesion": "The work of adhesion parts two materials. A bare lead is left with a perfect, pure face, for which any atoms come from or go to its bulk, and a film stays on its other side. Each half keeps the stack's plane lattice, and was shaken and relaxed by r²SCAN, with no search for reconstructions. The energies are single points with 20 k-points and 0.15 eV of smearing, extrapolated to none, each with a search for lower electronic states, which tries other magnetic orders in r²SCAN only. PBEsol and RPBE use r²SCAN's structures, scaled evenly to their own mean volume of the two leads."}, "checks_and_errors": {"resistance": "This method missed its lab check. On sharp joins of 27 pairs of elemental metals, the main method differed from the resistances measured in cold, mostly sputtered multilayers by a factor of 1.8 on average, with 16 too high, and several off by over threefold. A magnet counted by a quarter of the sum of its two spins' resistances. Without the 4 pairs that mix most in those samples the mean factor was 1.6. Where two pairs' measurements differ by over 75%, it ordered them rightly 83% of the time. Through a layer of h-BN it was many orders of magnitude under the one measurement, whose transferred sheet may not have been in clean contact. We found no usable measurement for a conducting liner, a residue or a compound's join. As a second code, SIESTA with TBtrans repeated 88 of our smaller junctions in PBEsol, on the same structures and by the same formula. Of those, 53 had a liner or residue, and 81 were drawn at random. It gave no result on 2 more. It hadn't finished 2 more. Our DFT code's whole resistance differed from SIESTA's by a median 1.9%, and by at most 17%.", "adhesion": "Works of adhesion missed our lab check, on 12 similar pairs, nearly all with Cu. Clean cells at 0 K differed from the measurements, most of which were made hot, by 99% of their size on average (10 too high).", "our_tests_of_these_stacks": "In 12 stacks, longer leads with refined k-points moved the resistance by under 4%, but by 9% through graphene. In eight, denser k-points moved the work by under 1%. Relaxing 4 Å more of each lead moved the work by up to 3%, and the resistance by up to 4% in six joins and by 5, 9 and 21% through three crystalline films. In 11 such stacks drawn at random, a search of twice the effort from another seed found a form over 0.01 J/m² lower once, by 0.08 J/m². The match matters more: Mo(001) | TiN(001) | Mo(001) had about three times the resistance and twice the adhesion with Mo[100] along TiN[110], atom for atom, as with their cube axes aligned, at 8:9 cells. ", "limits": "The film has no vacancies or grain boundaries, and its atoms are at rest, so it lacks a real film's own resistivity, and its resistance needn't rise with its thickness. A real liner is often amorphous, off its formula or oxidised. A small repeat has no widely spaced misfit dislocations, and fixes the crystals' orientation and strain."}, "layers_in_r²SCAN": {"lower NiSi": {"crystal": "MnP type", "axes_of_its_indices_A": [5.1, 3.3, 5.6], "surface_cells": 3, "principal_strains_in_the_plane_percent": [2.9, 1.1], "strain_along_the_normal_percent": -2.8}, "Ti": {"crystal": "hcp", "surface_cells": 12, "principal_strains_in_the_plane_percent": [2.0, -2.8], "height_from_its_lowest_atom_to_its_highest_A": 7.26, "mean_and_largest_distance_of_an_atom_from_its_crystal's_site_A": [0.15, 0.36], "least_angle_between_its_closest_rows_and_those_of_the_crystal_below_deg": 13}, "upper W": {"crystal": "bcc", "surface_cells": 13, "principal_strains_in_the_plane_percent": [-1.1, -2.8], "strain_along_the_normal_percent": 1.5, "least_angle_between_its_closest_rows_and_those_of_the_crystal_below_deg": 0}, "atoms_added_to_the_lower_and_the_upper_lead's_perfect_face": [4, 0]}, "resistance": {"by_method": {"r²SCAN": {"specific_resistance_fOhm_m2": 6.38, "conductance_per_fOhm_m2": 0.1283, "perfect_crystal's_ballistic_conductance_per_fOhm_m2": {"lower NiSi": 0.599, "upper W": 0.859}, "percent_of_channels_reflected": {"lower NiSi": 78.6, "upper W": 85.1}, "percent_that_must_reflect_for_want_of_a_channel_at_the_same_wavevector_of_this_cell": {"lower NiSi": 2.0, "upper W": 31.0}, "specific_resistance_by_spin_fOhm_m2": {"up": 13.0, "down": 12.4}, "change_in_the_resistance_on_every_other_k_point_percent": 0.4}, "PBEsol": {"specific_resistance_fOhm_m2": 5.34, "conductance_per_fOhm_m2": 0.1493, "perfect_crystal's_ballistic_conductance_per_fOhm_m2": {"lower NiSi": 0.607, "upper W": 0.935}, "percent_of_channels_reflected": {"lower NiSi": 75.4, "upper W": 84.0}, "percent_that_must_reflect_for_want_of_a_channel_at_the_same_wavevector_of_this_cell": {"lower NiSi": 1.0, "upper W": 36.0}, "specific_resistance_by_spin_fOhm_m2": {"up": 10.7, "down": 10.7}, "change_in_the_resistance_on_every_other_k_point_percent": -1.6}, "LDA": {"specific_resistance_fOhm_m2": 5.04, "conductance_per_fOhm_m2": 0.1567, "perfect_crystal's_ballistic_conductance_per_fOhm_m2": {"lower NiSi": 0.61, "upper W": 0.966}, "percent_of_channels_reflected": {"lower NiSi": 74.3, "upper W": 83.8}, "percent_that_must_reflect_for_want_of_a_channel_at_the_same_wavevector_of_this_cell": {"lower NiSi": 1.0, "upper W": 37.0}, "specific_resistance_by_spin_fOhm_m2": {"up": 10.1, "down": 10.1}, "change_in_the_resistance_on_every_other_k_point_percent": -0.9}}, "range_across_methods_as_percent_of_their_mean": 23.9, "what_it_adds_to_a_via_of_10_by_10_nm_in_r²SCAN_ohm": 63.8, "spin": "r²SCAN's resistance is with spin, and with moments of up to 0.3 μB at or near the film. Without spin the same structure has 6.48 fΩ m² (2% more). PBEsol and LDA lost those moments, which may be an artefact of r²SCAN, so the value without spin is the one to compare across methods.", "r²SCAN_without_spin": {"specific_resistance_fOhm_m2": 6.48, "conductance_per_fOhm_m2": 0.1267, "perfect_crystal's_ballistic_conductance_per_fOhm_m2": {"lower NiSi": 0.599, "upper W": 0.859}, "percent_of_channels_reflected": {"lower NiSi": 78.8, "upper W": 85.3}, "percent_that_must_reflect_for_want_of_a_channel_at_the_same_wavevector_of_this_cell": {"lower NiSi": 2.0, "upper W": 31.0}, "change_in_the_resistance_on_every_other_k_point_percent": 0.8}}, "adhesion": {"lower NiSi | Ti": {"work_of_adhesion_J_m2": {"r²SCAN": 4.16, "PBEsol": 4.46, "RPBE": 3.59}, "work_functions_of_the_parted_faces_in_r²SCAN_eV": {"lower half": 4.72, "upper half": 4.04}}, "Ti | upper W": {"work_of_adhesion_J_m2": {"r²SCAN": 5.04, "PBEsol": 5.33, "RPBE": 4.5}, "work_functions_of_the_parted_faces_in_r²SCAN_eV": {"lower half": 4.03, "upper half": 4.97}}}, "with_copper_for_comparison": {"Cu(111) | 4 atomic planes of Ti(0001) | Cu(111)": {"specific_resistance_fOhm_m2": {"r²SCAN": 4.98, "PBEsol": 4.11, "LAK": 5.56}, "work_of_adhesion_J_m2": {"r²SCAN": 3.36, "PBEsol": 3.64, "RPBE": 2.73}}}, "bonds_and_charges_in_r²SCAN": {"lower NiSi | Ti": {"spacing_of_the_two_first_layers_A": 2.16, "their_ranges_of_heights_A": [0.62, 0.42], "pairs_of_the_two_materials": {"Si-Ti": {"shortest_A": 2.54, "within_3.07_A": {"per_nm2": 27.0, "mean_A": 2.7}}, "Ni-Ti": {"shortest_A": 2.4, "within_3.3_A": {"per_nm2": 27.0, "mean_A": 2.83}}}, "atoms_at_the_interface": {"lower NiSi": {"Si": {"atoms": 8, "mean_hirshfeld_moment_muB": 0.0}, "Ni": {"atoms": 8, "mean_hirshfeld_moment_muB": 0.0}}, "Ti": {"Ti": {"atoms": 12, "mean_hirshfeld_moment_muB": -0.01}}}}, "Ti | upper W": {"spacing_of_the_two_first_layers_A": 2.33, "their_ranges_of_heights_A": [0.17, 0.06], "pairs_of_the_two_materials": {"Ti-W": {"shortest_A": 2.67, "within_3.48_A": {"per_nm2": 47.3, "mean_A": 2.95}}}, "atoms_at_the_interface": {"Ti": {"Ti": {"atoms": 12, "mean_hirshfeld_moment_muB": 0.01}}, "upper W": {"W": {"atoms": 13, "mean_hirshfeld_moment_muB": 0.0}}}}, "the leads' deeper relaxed planes": {"lower NiSi": {"Si": {"atoms": 18, "mean_hirshfeld_moment_muB": 0.0}, "Ni": {"atoms": 18, "mean_hirshfeld_moment_muB": 0.0}}, "upper W": {"W": {"atoms": 26, "mean_hirshfeld_moment_muB": 0.0}}}}, "notes": ["The given form has 4 atoms added to the lower NiSi's perfect face. That takes diffusion, so a real interface needn't reach it. ", "In PBEsol and LDA: some or all of the moments that the run started with faded.", "The largest moment between the leads is 0.3 μB in r²SCAN, 0.0 μB in PBEsol and 0.0 μB in LDA.", "r²SCAN found moments of up to 0.3 μB in the stack, 1.4 μB in the upper half of cut 1 and 1.5 μB in the lower half of cut 2, counting the slab's far faces.", "PBEsol found moments of up to 0.3 μB in the upper half of cut 1 and 0.5 μB in the lower half of cut 2, counting the slab's far faces.", "RPBE found moments of up to 1.0 μB in the upper half of cut 1 and 1.1 μB in the lower half of cut 2, counting the slab's far faces.", "The first layer of a lead with added atoms, whose spacing is given, ends at the widest gap in height that begins within 1 Å of its outermost atom."], "structure": {"about": "The relaxed slab. Its first 36 atoms and its next 26 are perfect crystal, which the lower and the upper lead continue.", "cell_A": [[7.661, 0.0, 0.0], [-2.697, 11.595, 0.0], [0.0, 0.0, 44.0]], "atoms_A": [["Si", 5.845, 4.047, 9.75], ["Si", 2.392, 7.912, 9.75], ["Si", 1.637, 0.182, 9.75], ["Si", 6.115, 0.77, 9.75], ["Si", 2.663, 4.635, 9.75], ["Si", -0.79, 8.5, 9.75], ["Ni", 2.66, 2.349, 9.75], ["Ni", -0.793, 6.214, 9.75], ["Ni", 3.416, 10.079, 9.75], ["Ni", 1.191, 11.547, 9.75], ["Ni", 0.435, 3.817, 9.75], ["Ni", 4.643, 7.682, 9.75], ["Si", 4.217, 1.575, 8.125], ["Si", 0.764, 5.44, 8.125], ["Si", 4.973, 9.305, 8.125], ["Si", 1.79, 9.894, 8.125], ["Si", 1.035, 2.164, 8.125], ["Si", 5.243, 6.029, 8.125], ["Ni", 6.445, 2.393, 8.125], ["Ni", 2.992, 6.258, 8.125], ["Ni", -0.461, 10.123, 8.125], ["Ni", 0.011, -0.004, 8.125], ["Ni", 4.22, 3.861, 8.125], ["Ni", 0.767, 7.726, 8.125], ["Si", 5.845, 4.047, 6.5], ["Si", 2.392, 7.912, 6.5], ["Si", 1.637, 0.182, 6.5], ["Si", 6.115, 0.77, 6.5], ["Si", 2.663, 4.635, 6.5], ["Si", -0.79, 8.5, 6.5], ["Ni", 2.66, 2.349, 6.5], ["Ni", -0.793, 6.214, 6.5], ["Ni", 3.416, 10.079, 6.5], ["Ni", 1.191, 11.547, 6.5], ["Ni", 0.435, 3.817, 6.5], ["Ni", 4.643, 7.682, 6.5], ["W", 7.149, 1.656, 34.753], ["W", 4.485, 10.576, 34.753], ["W", 4.518, 7.9, 34.753], ["W", 4.551, 5.224, 34.753], ["W", 4.585, 2.548, 34.753], ["W", 1.921, 11.468, 34.753], ["W", 1.954, 8.792, 34.753], ["W", 1.987, 6.116, 34.753], ["W", 2.02, 3.44, 34.753], ["W", 2.053, 0.764, 34.753], ["W", -0.611, 9.684, 34.753], ["W", -0.578, 7.008, 34.753], ["W", -0.545, 4.332, 34.753], ["W", 0.754, 2.548, 37.028], ["W", -1.91, 11.468, 37.028], ["W", -1.877, 8.792, 37.028], ["W", 5.817, 6.116, 37.028], ["W", 5.85, 3.44, 37.028], ["W", 5.883, 0.764, 37.028], ["W", 3.219, 9.684, 37.028], ["W", 3.253, 7.008, 37.028], ["W", 3.286, 4.332, 37.028], ["W", 3.319, 1.656, 37.028], ["W", 0.655, 10.576, 37.028], ["W", 0.688, 7.9, 37.028], ["W", 0.721, 5.224, 37.028], ["Si", 5.784, 4.003, 16.436], ["Si", 2.502, 7.92, 16.576], ["Si", 6.259, 0.682, 16.579], ["Si", 2.399, 3.271, 16.56], ["Si", -0.736, 8.438, 16.466], ["Ni", 4.423, 2.09, 16.619], ["Ni", -0.771, 6.185, 16.116], ["Ni", 3.605, 10.02, 16.326], ["Ni", 1.137, 9.767, 16.704], ["Ni", 0.302, 3.8, 16.079], ["Si", 4.123, 1.564, 14.484], ["Si", 0.795, 5.455, 14.542], ["Si", 4.997, 9.246, 14.611], ["Si", 1.903, 9.922, 14.608], ["Si", 0.958, 2.2, 14.496], ["Si", 5.265, 6.01, 14.547], ["Ni", 6.333, 2.301, 14.773], ["Ni", 3.025, 6.319, 14.561], ["Ni", -0.445, 10.173, 14.748], ["Ni", 4.927, 11.575, 14.617], ["Ni", 4.118, 3.874, 14.764], ["Ni", 0.863, 7.792, 14.777], ["Si", 5.792, 3.977, 13.079], ["Si", 2.386, 7.948, 13.033], ["Si", 1.632, 0.155, 13.051], ["Si", 6.093, 0.782, 13.039], ["Si", 2.672, 4.646, 13.022], ["Si", -0.72, 8.512, 13.089], ["Ni", 2.629, 2.375, 12.958], ["Ni", -0.781, 6.215, 12.978], ["Ni", 3.458, 10.076, 12.957], ["Ni", 1.185, 11.497, 12.988], ["Ni", 0.395, 3.838, 12.95], ["Ni", 4.665, 7.677, 12.955], ["Si", 4.217, 1.564, 11.372], ["Si", 0.771, 5.457, 11.361], ["Si", 5.011, 9.304, 11.362], ["Si", 1.801, 9.879, 11.361], ["Si", 1.008, 2.154, 11.356], ["Si", 5.243, 6.006, 11.369], ["Ni", 6.418, 2.393, 11.37], ["Ni", 2.988, 6.267, 11.386], ["Ni", -0.454, 10.126, 11.385], ["Ni", 0.009, 0.004, 11.393], ["Ni", 4.211, 3.862, 11.366], ["Ni", 0.767, 7.744, 11.376], ["Ti", 4.627, 0.555, 18.683], ["Ti", 4.676, 11.458, 18.834], ["Ti", -0.243, 10.298, 18.731], ["Ti", 2.628, 9.453, 18.738], ["Ti", 5.274, 8.659, 18.536], ["Ti", 0.601, 7.509, 18.531], ["Ti", 3.241, 6.652, 18.803], ["Ti", 5.978, 5.711, 18.41], ["Ti", 1.197, 4.557, 18.622], ["Ti", 4.063, 3.72, 18.64], ["Ti", 6.697, 2.602, 18.468], ["Ti", 2.04, 1.73, 18.695], ["Ti", 2.884, 0.487, 20.995], ["Ti", 2.942, 11.11, 21.045], ["Ti", -1.875, 10.132, 21.012], ["Ti", 0.943, 9.112, 20.926], ["Ti", 3.728, 8.262, 20.991], ["Ti", -1.221, 7.312, 20.75], ["Ti", 1.515, 6.28, 20.893], ["Ti", 4.392, 5.322, 20.915], ["Ti", -0.631, 4.375, 20.737], ["Ti", 2.26, 3.426, 20.946], ["Ti", 5.026, 2.349, 20.827], ["Ti", 0.137, 1.579, 20.885], ["Ti", 4.544, 0.853, 23.337], ["Ti", 4.697, 11.479, 23.308], ["Ti", -0.056, 10.434, 23.338], ["Ti", 2.74, 9.422, 23.347], ["Ti", 5.507, 8.401, 23.266], ["Ti", 0.567, 7.48, 23.267], ["Ti", 3.3, 6.538, 23.264], ["Ti", 6.09, 5.63, 23.208], ["Ti", 1.134, 4.641, 23.265], ["Ti", 3.923, 3.684, 23.264], ["Ti", 6.653, 2.74, 23.266], ["Ti", 1.757, 1.751, 23.334], ["Ti", -1.922, 10.105, 25.498], ["Ti", 1.046, 9.078, 25.57], ["Ti", 3.942, 8.097, 25.629], ["Ti", -0.951, 7.156, 25.622], ["Ti", 1.76, 6.216, 25.621], ["Ti", 4.446, 5.271, 25.6], ["Ti", -0.549, 4.322, 25.587], ["Ti", 2.124, 3.383, 25.613], ["Ti", 4.794, 2.44, 25.631], ["Ti", -0.17, 1.502, 25.644], ["Ti", 2.564, 0.537, 25.671], ["Ti", 2.738, 11.17, 25.632], ["W", 0.66, 10.576, 27.927], ["W", 0.66, 7.879, 27.96], ["W", 0.7, 5.214, 27.923], ["W", 0.795, 2.546, 27.935], ["W", -1.901, 11.47, 27.943], ["W", -1.883, 8.785, 27.928], ["W", 5.779, 6.109, 27.927], ["W", 5.874, 3.442, 27.925], ["W", 5.921, 0.78, 27.983], ["W", 3.221, 9.683, 27.921], ["W", 3.209, 6.992, 27.954], ["W", 3.287, 4.327, 27.921], ["W", 3.368, 1.66, 27.96], ["W", 1.93, 11.46, 30.226], ["W", 1.947, 8.795, 30.223], ["W", 1.985, 6.114, 30.204], ["W", 2.021, 3.441, 30.203], ["W", 2.064, 0.759, 30.213], ["W", -0.613, 9.685, 30.226], ["W", -0.584, 7.01, 30.204], ["W", -0.544, 4.332, 30.2], ["W", 7.156, 1.657, 30.213], ["W", 4.493, 10.571, 30.229], ["W", 4.51, 7.904, 30.21], ["W", 4.551, 5.223, 30.201], ["W", 4.586, 2.552, 30.21], ["W", 5.884, 0.767, 32.48], ["W", 3.221, 9.681, 32.482], ["W", 3.252, 7.006, 32.475], ["W", 3.286, 4.333, 32.476], ["W", 3.321, 1.658, 32.477], ["W", 0.654, 10.576, 32.482], ["W", 0.688, 7.897, 32.479], ["W", 0.719, 5.224, 32.475], ["W", 0.757, 2.55, 32.476], ["W", -1.911, 11.47, 32.481], ["W", -1.875, 8.788, 32.481], ["W", 5.815, 6.116, 32.474], ["W", 5.852, 3.441, 32.476], ["Ni", 1.624, 5.824, 16.632], ["Si", 3.86, 5.502, 16.62], ["Si", -1.892, 10.663, 16.633], ["Ni", 0.814, 1.391, 16.591], ["Ni", 4.728, 7.595, 16.231], ["Si", 2.995, 0.338, 16.565]]}, "run_times": ["r²SCAN relaxation of a bulk crystal, in our DFT code, 3 runs (1 to 8 atoms): 6 to 23 s each on 16 vCPUs (AMD EPYC).", "r²SCAN relaxation of the bulk crystals on their common plane lattice, in our DFT code (8 atoms): 83 s on 16 vCPUs (Intel Xeon 6975P-C).", "search for the stack's forms with the learned potentials PET-MAD-XS and PET-MAD, 4 runs (197 to 201 atoms): 1,244 to 1,645 s each on 16 vCPUs (AMD EPYC, Intel Xeon).", "r²SCAN relaxation of the stack, in our DFT code, 6 runs (197 to 199 atoms): 1,404 to 5,011 s each on 32 vCPUs (AMD EPYC, AMD EPYC 9755, Intel Xeon).", "r²SCAN single point of a strained bulk crystal, in our DFT code (8 atoms): 173 s on 16 vCPUs (Intel Xeon).", "search at one count of a lead's atoms with the learned potentials PET-MAD-XS and PET-MAD, 5 runs (199 to 205 atoms): 1,137 to 2,097 s each on 16 vCPUs (AMD EPYC, Intel Xeon).", "r²SCAN relaxation of the stack, in our DFT code, 7 runs (197 to 203 atoms): 33 to 65 s each on one H100.", "r²SCAN single point, in our DFT code, 6 runs (113 to 201 atoms): 168 to 447 s each on one H100.", "r²SCAN relaxation of one of the parted halves, in our DFT code (84 atoms): 110 s on 16 vCPUs (AMD EPYC).", "r²SCAN single point, in our DFT code, 2 runs (65 to 84 atoms): 1,033 to 1,101 s each on 16 vCPUs (AMD EPYC).", "PBEsol relaxation of a bulk crystal, in our DFT code, 2 runs (1 to 8 atoms): 9 to 32 s each on 16 vCPUs (AMD EPYC).", "PBEsol single point, in our DFT code, 2 runs (65 to 84 atoms): 627 to 1,179 s each on 16 vCPUs (AMD EPYC, Intel Xeon).", "RPBE relaxation of a bulk crystal, in our DFT code, 2 runs (1 to 8 atoms): 6 to 24 s each on 16 vCPUs (AMD EPYC).", "RPBE single point, in our DFT code, 2 runs (65 to 84 atoms): 566 to 1,713 s each on 16 vCPUs (AMD EPYC 9755, Intel Xeon).", "r²SCAN relaxation of one of the parted halves, in our DFT code, 5 runs (65 to 136 atoms): 17 to 41 s each on one H100.", "PBEsol single point, in our DFT code, 4 runs (113 to 201 atoms): 50 to 106 s each on one H100.", "RPBE single point, in our DFT code, 4 runs (113 to 201 atoms): 46 to 74 s each on one H100.", "PBEsol single point of a strained bulk crystal, in our DFT code (8 atoms): 78 s on 16 vCPUs (Intel Xeon).", "RPBE single point of a strained bulk crystal, in our DFT code (8 atoms): 67 s on 16 vCPUs (Intel Xeon).", "r²SCAN transmission in our DFT code, 3 runs (334 to 338 atoms): 183 to 597 s each on one H100.", "PBEsol transmission in our DFT code, 2 runs (334 to 338 atoms): 400 to 416 s each on one H100.", "LDA transmission in our DFT code, 2 runs (334 to 338 atoms): 388 to 454 s each on one H100."]}